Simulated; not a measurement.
{"formula": "YCuSe2", "space_group": "C2/m", "property": "point defect", "of": {"defect": "As on Se's site", "site": ["Se", "4i", 0.3805, 0, 0.7058]}, "method": {"name": "r²SCAN supercell at one k-point, searched from several starting structures in PBEsol, corrected for its size, and set against HSE06's band edges", "program": "VASP 6.6.1, with our DFT code for the band edges and the permittivity, and pydefect 0.10.1 for the correction", "known_error": "Twenty-four acceptors' levels were 0.26 eV from measured ones on average, and mostly too deep; formation energies were 0.5 eV off for Schottky and Frenkel pairs, nearly all in halides, and a like calculation of neutral oxygen vacancies was 0.8 eV off."}, "notes": ["The remaining notes are on the crystal's structure and ground state.", "r²SCAN puts Cu's and Ag's filled d levels too high, so such a compound's gap is typically 0.6 to 1.1 eV too narrow, and can close."], "caution": "Some of these results are doubtful; see the notes after them.", "values": {"host_band_gap_eV": 1.97, "stable_charges": [0, -1], "transition_levels": [{"charges": "0/-1", "above_valence_band_eV": 0.12, "below_conduction_band_eV": 1.85, "kind": "probably a shallow acceptor"}], "formation_energy_with_fermi_level_at_valence_band_top_eV": {"0": 1.94, "-1": 2.05}, "formation_energy_with_fermi_level_in_mid_gap_eV": 1.07, "growth_for_these_energies": {"favours_the_defect": "most", "chemical_potentials_from_elements_at_0_K_eV": {"As": -0.04, "Se": -0.48}, "in_equilibrium_with": ["elemental Cu", "solid Cu₃Se₂ from the Materials Project", "solid CuAsSe from the Materials Project"]}, "unpaired_electrons": {"0": 1, "-1": 0}}, "structure": {"cell": {"a": 14.556, "b": 4.07, "c": 7.088, "beta": 117.98}, "sites": [["Y", "4i", 0.2496, 0, 0.255], ["Cu", "4i", 0.0642, 0, 0.4056], ["Se", "4i", 0.1267, 0, 0.7954], ["Se", "4i", 0.3805, 0, 0.7058]], "relaxed_in": "r²SCAN", "starting_structure": "a guess, made by putting other elements into another crystal's structure, and relaxing or resizing it with learned potentials"}, "ground_state": {"method": "r²SCAN", "program": "our DFT code", "energy_above_hull_meV_per_atom": 3, "magnetic_order": "none"}, "notes_on_the_results": {"notes": ["Charges from +3 to −1 were calculated, in a supercell of 48 atoms whose images lie 9.6 Å apart. There, at one mean-value k-point, away from Γ, VASP relaxed 15 defect structures with PBEsol, and then, with r²SCAN, the best at each charge that the defect held. A relaxation stops, often at its first step in the second functional, once it is predicted to gain under 4 meV more in the first or 8 meV in the second, and that gain is counted. One that runs out of steps may have up to 50 meV left. The size correction (after Kumagai and Oba) uses a static permittivity of 11.2 to 15.9 by axis. Of two sites it is on the one that is lowest at a charge of −1, by 0.12 eV in PBEsol. Its other charges were started only there, and on another site its levels may differ.", "Aligned by the mean electrostatic potential, HSE06's valence-band top lies 0.46 eV below r²SCAN's, and its conduction-band bottom 0.09 eV above r²SCAN's, whose gap is 1.42 eV with the supercell's settings. Unless it is said below, a deep level stays put while those edges move, so its depth changes by that edge's shift.", "At a charge of 0 the hole has a wide orbital made of the band's own states, so that hole's energy is counted from the valence-band top, and moves with it from r²SCAN to HSE06.", "At a charge of −1, it has 2 Cu at 2.38 Å and 3 Y at 2.77 to 2.82 Å, where Se had 2 Cu at 2.45 Å and 3 Y at 2.85 to 2.88 Å. At a charge of 0, with one unpaired electron and 45% of the atoms' spin on one As and two Cu, it has 2 Cu at 2.35 Å and 3 Y at 2.85 to 2.89 Å, where Se had 2 Cu at 2.45 Å and 3 Y at 2.85 to 2.88 Å.", "These energies put the crystal 3 meV per atom above its competing phases of other formulas, which is within the functional's error, so it is taken as level with them, which narrows the chemical potentials' range or fixes them.", "With the Fermi level at the valence-band top, the formation energy is 2.13 eV at a charge of +1. By these runs that charge is never stable, and in a larger cell the defect may not keep it.", "The level (0/−1) is probably shallow, since nearly all of its depth is the correction for the cell's size. Only the nearest neighbours are listed, so longer bonds may be left out."]}, "run_times": {"this_property": ["Our DFT code, r²SCAN single point (8 atoms, 48 k-points): 8 s on 4 vCPUs (Intel Xeon).", "Our DFT code, HSE06 single point with band energies (8 atoms, 108 k-points, bands at 2 k-points): 66 s on 16 vCPUs (AMD EPYC).", "Our DFT code, r²SCAN single point with band energies (8 atoms, 108 k-points, bands at 4 k-points): 11 s on 4 vCPUs (Intel Xeon).", "Our DFT code, r²SCAN DFPT Γ-point phonons, permittivity and Born charges with their ground state (8 atoms, 135 k-points, further k-points of its own for the field's response): 59 s on 16 vCPUs (AMD EPYC).", "pydefect, finite-size charge corrections, 15 runs: 2 to 3 s each on 4 vCPUs, summing to 31 s.", "Its runs, timed or not, include those on the perfect crystal, and any on an element, but not those behind its hull of competing phases."]}}